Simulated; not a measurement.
{"formula": "Cs2HgF4", "space_group": "I4/mmm", "property": "Seebeck coefficient against doping and temperature", "of": {"carriers": "holes"}, "method": {"name": "Boltzmann equation at a constant relaxation time, on r²SCAN's bands with spin–orbit coupling", "program": "The DFT code and BoltzTraP2 26.3.1", "known_error": "In our only tests with gaps over 1 eV in r²SCAN, on three oxides and TiCoSb, whose gaps reach 2.2 eV, it fell short of all 14 measured coefficients, typically by a third."}, "notes": ["BoltzTraP2 interpolated the bands from 178 k-points that symmetry leaves distinct, and misses further points near the edges by about 1 meV.", "Each mass is that of one parabolic band with as many holes and the same conductivity or Seebeck coefficient.", "While one sign of carrier conducts, the coefficient depends on how the relaxation time changes with energy, and not on its length. The second set of values has scattering in proportion to the density of states, which in doped crystals missed measurements by more, nearly always falling short, and sometimes had the wrong sign.", "Doping only moves the Fermi level in the static crystal's bands, which is crude at 10²¹ per cm³. Phonon drag and polarons are left out, and whether the crystal can be so doped or so heated isn't calculated.", "The remaining notes are on the crystal's structure and ground state.", "The gap of a halide in r²SCAN is typically 25 to 35% too narrow, by our tests.", "With spin–orbit coupling a gap in r²SCAN is usually too narrow, so it needn't be nearer the real one than the gap without."], "caution": "Some of these results are doubtful; see the notes after them.", "values": {"net_doping_per_cm3": [1e+18, 1e+19, 1e+20, 1e+21], "seebeck_coefficient_microvolt_per_K": {"300 K": [580, 383, 196, 123], "600 K": [734, 536, 344, 185], "900 K": [800, 602, 406, 219]}, "seebeck_coefficient_with_scattering_by_density_of_states_microvolt_per_K": {"300 K": [537, 339, 141, -3], "600 K": [639, 441, 247, 101], "900 K": [729, 531, 336, 177]}, "seebeck_coefficient_by_axis_microvolt_per_K": {"a": {"300 K": [580, 383, 196, 123], "600 K": [734, 536, 344, 185], "900 K": [800, 602, 406, 219]}, "c": {"300 K": [573, 377, 202, 144], "600 K": [744, 546, 354, 184], "900 K": [796, 597, 400, 207]}}, "conductivity_over_relaxation_time_1e18_per_ohm_m_s": {"300 K": [0.025, 0.25, 2.4, 15], "600 K": [0.017, 0.17, 1.7, 14], "900 K": [0.015, 0.15, 1.5, 14]}, "conductivity_over_relaxation_time_by_axis_1e18_per_ohm_m_s": {"a": {"300 K": [0.038, 0.38, 3.5, 22], "600 K": [0.026, 0.26, 2.5, 21], "900 K": [0.022, 0.22, 2.2, 20]}, "c": {"300 K": [5.5e-05, 0.00054, 0.0048, 0.039], "600 K": [3.9e-05, 0.00039, 0.0039, 0.035], "900 K": [3.4e-05, 0.00034, 0.0034, 0.032]}}, "fermi_level_below_the_valence_band_top_eV": {"300 K": [-0.12, -0.06, 0.01, 0.11], "600 K": [-0.31, -0.19, -0.07, 0.07], "900 K": [-0.52, -0.35, -0.16, 0.03]}, "conductivity_mass_in_electron_masses": {"300 K": [1.1, 1.1, 1.2, 1.9], "600 K": [1.6, 1.6, 1.7, 2.0], "900 K": [1.9, 1.9, 1.9, 2.1]}, "seebeck_mass_in_electron_masses": {"300 K": [2.0, 2.0, 2.0, 4.6], "600 K": [3.2, 3.2, 3.4, 4.2], "900 K": [3.6, 3.6, 3.6, 3.8]}, "highest_power_factor_over_relaxation_time_1e10_W_per_m_K2_s": {"300 K": 22, "600 K": 49, "900 K": 65}, "doping_at_that_power_factor_per_cm3": {"300 K": 1e+21, "600 K": 1e+21, "900 K": 1e+21}, "seebeck_coefficient_at_that_power_factor_microvolt_per_K": {"300 K": 123, "600 K": 185, "900 K": 219}, "gap_of_these_bands_eV": 2.48}, "structure": {"cell": {"a": 4.646, "c": 14.506}, "sites": [["Cs", "4e", 0, 0, 0.3569], ["Hg", "2a", 0, 0, 0], ["F", "4c", 0, 0.5, 0], ["F", "4e", 0, 0, 0.1545]], "relaxed_in": "r²SCAN", "starting_structure": "a calculated one from the Materials Project"}, "ground_state": {"method": "r²SCAN", "program": "dft", "energy_above_hull_meV_per_atom": 0, "magnetic_order": "none"}, "notes_on_the_results": {"notes": ["The bands have a gap of 2.48 eV, against a gap of 2.59 eV without spin–orbit coupling.", "Within 0.3 eV of their top, the valence bands have maxima at the zone-boundary point k = (0.5, 0.5, 0) (one valley) and at the zone-boundary point k = (0.5, 0.5, 0) (one valley, 0.18 eV lower). Here k is in the reciprocal axes of the conventional cell. Valleys with a barrier of under 15 meV between them count as one.", "The values without an axis are for grains of all orientations side by side. It can conduct under 5% as well along c as it does at best, so the coefficient there is of little use.", "The highest power factor is sought among the dopings of 10¹⁷ to 10²¹ per cm³ that give the coefficient the carriers' own sign, and leave the Fermi level within 0.5 eV of the gap. At 300, 600 and 900 K it is still rising at one of those limits."]}, "run_times": {"this_property": ["r²SCAN+SOC single point with band energies, 3 runs (7 atoms, 75 k-points): from 7 s (bands at 30 k-points) to 18 s (bands at 136 k-points) on 16 vCPUs (AMD EPYC), summing to 33 s.", "BoltzTraP2, band interpolation and Boltzmann transport (7 atoms, 3 bands, 178 irreducible k-points): 4 s on 4 vCPUs (Intel Xeon).", "BoltzTraP2, band interpolation and search for valleys (7 atoms, 3 bands, 178 irreducible k-points): 3 s on 4 vCPUs (Intel Xeon).", "Together these used 9.3 vCPU-minutes."]}}